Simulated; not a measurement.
{"formula": "KCaAl2F9", "space_group": "C222_1", "property": "refractive index and optical absorption", "method": {"name": "r²SCAN by independent particles, moved to HSE06's gap, without excitons, local fields, phonons or spin–orbit coupling", "program": "dft", "known_error": "In our tests on 54 crystals with direct gaps over 1.2 eV, it missed the refractive index measured below the gap by 3% on average, while Abbe numbers were about a quarter too high, and absorption near the edge was often only half the measured."}, "notes": ["The onsets rest on HSE06's gap, which is too narrow in such halides, and leave out excitons, which lower a real edge and so take back part of that error. In our tests on five, that gap lay from 1.5 eV under the measured edge of absorption to 0.3 above it.", "The remaining notes are on the crystal's structure and ground state.", "The gap of a halide in r²SCAN is typically 25 to 35% too narrow, by our tests."], "values": {"refractive_index_at_long_wavelengths": 1.39, "electronic_permittivity": 1.94, "refractive_index_at_589_nm": 1.4, "refractive_index_at_589_nm_by_polarisation": {"along a": 1.39, "along b": 1.4, "along c": 1.4}, "birefringence_at_long_wavelengths": 0.002, "birefringence_at_589_nm": 0.002, "abbe_number": 130, "onset_of_direct_absorption_at_1_per_μm_eV": 10.09, "onset_above_band_gap_eV": 0.34, "onset_of_direct_absorption_at_10_per_μm_eV": 10.72, "direct_absorption_at_589_nm_per_μm": 0, "efficiency_of_an_ideal_solar_cell_0.5_μm_thick_by_direct_absorption_percent": 0.0}, "structure": {"cell": {"a": 7.14, "b": 12.266, "c": 22.542}, "sites": [["K", "4b", 0, 0.0104, 0.25], ["K", "8c", 0.0179, 0.0242, 0.9166], ["Ca", "4a", 0.5186, 0, 0], ["Ca", "8c", 0.2445, 0.257, 0.6667], ["Al", "8c", -0.0041, 0.4908, 0.33], ["Al", "8c", 0.2277, 0.2486, 0.4967], ["Al", "8c", 0.2429, 0.2399, 0.3365], ["F", "4b", 0, 0.5189, 0.25], ["F", "8c", 0.0064, 0.4606, 0.0934], ["F", "8c", 0.0228, 0.2704, 0.0117], ["F", "8c", 0.0366, 0.1655, 0.3546], ["F", "8c", 0.0547, 0.1793, 0.8223], ["F", "8c", 0.0921, 0.3552, 0.3177], ["F", "8c", 0.0999, 0.3749, 0.848], ["F", "8c", 0.1842, 0.2202, 0.5731], ["F", "8c", 0.2215, 0.1988, 0.2608], ["F", "8c", 0.2224, 0.4489, 0.6646], ["F", "8c", 0.2156, 0.1066, 0.4802], ["F", "8c", 0.2315, 0.4325, 0.1785], ["F", "8c", 0.2348, 0.2232, 0.9164], ["F", "8c", 0.2494, 0.1087, 0.0097]], "relaxed_in": "r²SCAN", "starting_structure": "a measured one from the Crystallography Open Database"}, "ground_state": {"method": "r²SCAN", "program": "dft", "energy_above_hull_meV_per_atom": 0, "magnetic_order": "none"}, "notes_on_the_results": {"notes": ["Every transition is moved up by 1.41 eV, which makes the least direct gap 9.75 eV, as in HSE06. That is also its band gap.", "The transition across r²SCAN's least direct gap, at Γ, is weak: its Kane energy 2|p|²/m is 0.04 eV, as a mean over polarisations (0.12 along a, 0.00 along b and 0.00 along c). That is summed over the 2 transitions within about 0.03 eV of the lowest. The first transition at that point whose mean Kane energy is 1 eV or more lies 0.41 eV higher.", "Direct absorption that is under 1 per μm, but can still matter in a thick piece, begins at the least direct gap of 9.75 eV.", "Some polarisation reaches 1 per μm at 9.95 eV, and at 10.16 eV all of them do, a spread of 0.21 eV. By axis, it is first reached at 9.95 eV along a, 9.97 eV along b and 10.16 eV along c.", "Up to 17 eV, the mean ε₂, smoothed by 0.1 eV, has a peak of 1.5 at 13.2 eV."]}, "run_times": {"this_property": ["HSE06 single point with band energies (78 atoms, 9 k-points, bands at 5 k-points): 60 s on 32 vCPUs (AMD EPYC).", "r²SCAN single point with independent-particle optics (78 atoms, 24 k-points, 12-point k-mesh for the optics, 556 bands, k·p interpolation between the k-points): 5.3 min on 16 vCPUs (Intel Xeon).", "r²SCAN single point with independent-particle optics (78 atoms, 24 k-points, 1 k-point for the optics, 206 empty bands): 2.4 min on 16 vCPUs (Intel Xeon).", "Together these used 2.6 vCPU-hours."]}}